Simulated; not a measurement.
{"reaction": "W(NtBu)2(NEtMe)2 → W(NtBu)2(NEtMe) + NEtMe", "what": "Loss of NEtMe from bis(tert-butylimido)bis(ethylmethylamido)tungsten as a radical, in the gas", "ligands": {"NtBu": "tert-butylimido", "NEtMe": "ethylmethylamido"}, "about": "Each species is calculated as one uncharged molecule in vacuum, in its lowest form found, whatever its form in a real solid, liquid or vapour. Molecules are chosen to fill series, and some have never been made.", "series": ["Loss of X from W(NtBu)2X2 as a radical, in the gas"], "method": {"program": "The DFT code, in Gaussian basis sets, with all electrons and scalar relativity (X2C).", "structures": "Shapes, conformers and spins were searched with the learned potential OrbMol-v2. The lowest few of each spin were then relaxed in PBE0-D3(BJ), which also gave the harmonic vibrations. That used x2c-TZVPPall on C and H, and the energies' basis on other atoms.", "energies": "Single points on those structures, each with a search for lower electronic states, in x2c-TZVPPall (quadruple zeta from K on) with added diffuse functions, and with no counterpoise correction. Open shells are unrestricted, and so is a singlet where that lowers it. Each species has the spin that is lowest in ωB97M-V, which is the main method. ωB97M(2) is a double hybrid. Its second-order term can fail badly for a partly filled d shell, above all in the first row.", "thermal_terms": "An ideal gas at 1 bar, of rigid rotors with PBE0-D3(BJ)'s unscaled harmonic vibrations. The entropy of modes under about 100 cm⁻¹ is damped by Grimme's formula. Only one conformer counts, so entropies and free energies of floppy molecules are rough. All the methods share these terms, and the spin–orbit shift.", "charges_and_bond_orders": "Intrinsic charges and spin populations come from the DFT code's own form of intrinsic atomic orbitals, and bond orders are Wiberg–Mayer indices in similar orbitals.", "spin_orbit_coupling": "Its shift is that of self-consistent two-component PBE0, in a triple-zeta basis with spin–orbit core potentials on heavy atoms. A light degenerate radical has its first-order lowering instead, and a free F, Cl or Br atom has its hydride's shift plus that lowering (an atom's from the DFT code's built-in PBE atom)."}, "check_against_measurements": "This reaction counts as unchecked, as the check had too few cases like it. On 30 measured transition metals' bond enthalpies (nearly all to F, Cl or methyl, and none of them to Zr or Hf), ωB97M-V is off by a mean of 18 kJ/mol (4.8%), and passes the marks that were set beforehand.", "check_of_the_search": "Of 139 random reactions that were searched again, with 2.5 times the effort and other random starts, 0 of 263 species and 2 of 32 saddles came out over 4 kJ/mol lower. The largest fall in a barrier was 41 kJ/mol (13%). The reaction enthalpies moved by a mean of 0.1 kJ/mol (0.04%). That leaves out 1 whose repeat hadn't ended.", "products_less_reactants": {"enthalpy_at_298_K_kJ_per_mol": {"ωB97M-V": 344.5, "PBE0-D3(BJ)": 344.0, "r²SCAN-D4": 333.7, "ωB97M(2)": 360.9}, "agreement": "The 4 values agree on its sign. They span 27 kJ/mol, or 8% of ωB97M-V's.", "its_parts_kJ_per_mol": {"ωB97M-V electronic energy": 356.6, "spin–orbit shift": -0.4, "PBE0-D3(BJ) zero-point energy": -12.6, "heating to 298 K": 0.8}, "PBE0-D3(BJ)_entropy_at_298_K_J_per_mol_K": 209, "ωB97M-V_Gibbs_energy_at_1_bar_kJ_per_mol": {"298 K": 282, "500 K": 238, "700 K": 193}, "D3(BJ)_dispersion's_part_of_PBE0's_value_kJ_per_mol": 30.1}, "the_broken_bond_in_PBE0-D3(BJ)": {"ligand": "NEtMe", "distances_Å": {"W–N": 1.961}, "bond_order": 0.9, "relaxed_force_constant_N_per_m": 374, "ligand's_intrinsic_charge_e": -0.29, "ligand's_Bader_charge_e": -0.49, "electronic_energy_to_part_the_unrelaxed_fragments_kJ_per_mol": 378, "their_relaxation_afterwards_kJ_per_mol": {"the rest": -14, "the ligand": -9}}, "ceilings_on_the_rate": {"method": "A rough ceiling, as no path was searched: the equilibrium constant, times the rate at which the two products would rejoin if every collision of hard spheres 5 Å across did so, and at most kT/h. A barrier to rejoining, a change of spin or the need to line up makes the real rate lower, perhaps by powers of ten. It's the forward rate alone, in the high-pressure limit, so a small molecule at a reactor's pressure can be far slower, and a surface far faster. The rates aren't checked against measurements, and an error of 10 kJ/mol changes one 8-fold at 300 °C. The methods share their entropies, whose error can be tenfold too, and isn't in the spread.", "200 °C": {"log10_of_the_rate_per_s": {"ωB97M-V": -17.2, "PBE0-D3(BJ)": -17.1, "r²SCAN-D4": -16.0, "ωB97M(2)": -19.0}, "spread_across_methods_in_powers_of_ten": 3.0, "in_ωB97M-V": {"set_by": "the products' parting", "ΔH_kJ_per_mol": 343, "log10_of_the_prefactor_of_exp(−ΔH/RT)_per_s": 20.7}}, "300 °C": {"log10_of_the_rate_per_s": {"ωB97M-V": -10.5, "PBE0-D3(BJ)": -10.4, "r²SCAN-D4": -9.5, "ωB97M(2)": -12.0}, "spread_across_methods_in_powers_of_ten": 2.5, "in_ωB97M-V": {"set_by": "the products' parting", "ΔH_kJ_per_mol": 342, "log10_of_the_prefactor_of_exp(−ΔH/RT)_per_s": 20.6}}, "400 °C": {"log10_of_the_rate_per_s": {"ωB97M-V": -5.8, "PBE0-D3(BJ)": -5.8, "r²SCAN-D4": -5.0, "ωB97M(2)": -7.1}, "spread_across_methods_in_powers_of_ten": 2.1, "in_ωB97M-V": {"set_by": "the products' parting", "ΔH_kJ_per_mol": 340, "log10_of_the_prefactor_of_exp(−ΔH/RT)_per_s": 20.6}}}, "species": [{"species": "W(NtBu)2(NEtMe)2", "name": "bis(tert-butylimido)bis(ethylmethylamido)tungsten", "formula": "C14H34N4W", "spin": "singlet", "starts_relaxed": {"by the learned potential": 48, "by DFT, until clearly higher": 2}, "in_PBE0-D3(BJ)": {"bonds_to_the_centre": [{"ligand": "NtBu", "count": 2, "distances_Å": {"W–N": 1.757}, "bond_order": 1.8, "relaxed_force_constant_N_per_m": 717, "ligand's_intrinsic_charge_e": -0.45}, {"ligand": "NEtMe", "count": 2, "distances_Å": {"W–N": 1.961}, "bond_order": 0.9, "relaxed_force_constant_N_per_m": 374, "ligand's_intrinsic_charge_e": -0.29}], "angles_degrees": {"N–W–N": [107, 108, 112, 116]}, "centre's_charge_e": {"intrinsic": 1.48, "Bader": 2.55}, "dipole_moment_D": 0.54, "highest_filled_level_eV": -5.61, "orbital_gap_eV": 5.33, "zero_point_energy_kJ_per_mol": 1244.4, "entropy_at_298_K_J_per_mol_K": 741, "strongest_harmonic_infrared_bands_[cm⁻¹,km/mol]": [[1303, 470], [1358, 181], [2988, 273], [3046, 234], [3131, 293]], "atoms_Å": "W 0.000 0.000 0.000; C 2.749 -1.678 2.117; C 2.917 -0.701 0.954; C 3.431 0.642 1.471; C 3.898 -1.273 -0.068; N 1.650 -0.515 0.315; H 2.042 -1.279 2.846; H 3.704 -1.855 2.617; H 2.364 -2.633 1.757; H 3.529 1.351 0.647; H 2.731 1.059 2.197; H 4.405 0.527 1.951; H 4.878 -1.440 0.384; H 3.529 -2.224 -0.457; H 4.017 -0.584 -0.906; C -0.419 1.001 3.631; C -1.000 1.745 2.430; C -2.511 1.904 2.597; C -0.343 3.119 2.302; N -0.751 0.999 1.235; H 0.659 0.881 3.515; H -0.865 0.008 3.714; H -0.612 1.548 4.557; H -2.935 2.423 1.736; H -2.989 0.926 2.676; H -2.744 2.477 3.497; H -0.742 3.652 1.438; H 0.735 3.011 2.168; H -0.527 3.720 3.196; C -2.099 1.598 -2.862; C -0.971 2.076 -1.960; N 0.011 1.051 -1.656; C 0.934 0.803 -2.740; H -1.724 1.237 -3.821; H -2.799 2.412 -3.065; H -2.648 0.783 -2.387; H -0.457 2.925 -2.436; H -1.389 2.441 -1.021; H 1.704 0.098 -2.427; H 1.427 1.735 -3.049; H 0.437 0.383 -3.623; C -2.845 -2.173 1.497; C -2.513 -1.614 0.123; N -1.091 -1.618 -0.176; C -0.576 -2.925 -0.515; H -2.520 -3.209 1.603; H -3.922 -2.142 1.676; H -2.350 -1.580 2.269; H -3.039 -2.189 -0.652; H -2.886 -0.590 0.056; H -1.088 -3.329 -1.398; H -0.708 -3.644 0.303; H 0.488 -2.866 -0.736"}}, {"species": "W(NtBu)2(NEtMe)", "name": "bis(tert-butylimido)(ethylmethylamido)tungsten", "formula": "C11H26N3W", "spin": "doublet", "⟨S²⟩_in_ωB97M-V": 0.76, "starts_relaxed": {"by the learned potential": 48, "by DFT, until clearly higher": 2}, "in_PBE0-D3(BJ)": {"bonds_to_the_centre": [{"ligand": "NtBu", "count": 2, "distances_Å": {"W–N": 1.756}, "bond_order": 1.84, "relaxed_force_constant_N_per_m": 716, "ligand's_intrinsic_charge_e": -0.46}, {"ligand": "NEtMe", "count": 1, "distances_Å": {"W–N": 1.963}, "bond_order": 0.95, "relaxed_force_constant_N_per_m": 354, "ligand's_intrinsic_charge_e": -0.28}], "angles_degrees": {"N–W–N": [117, 118, 121]}, "centre's_charge_e": {"intrinsic": 1.2, "Bader": 2.06}, "centre's_intrinsic_spin_population": 1.13, "dipole_moment_D": 1.44, "highest_filled_level_eV": -5.75, "orbital_gap_eV": 3.75, "zero_point_energy_kJ_per_mol": 954.2, "entropy_at_298_K_J_per_mol_K": 636, "strongest_harmonic_infrared_bands_[cm⁻¹,km/mol]": [[1301, 449], [1358, 138], [3000, 126], [3046, 165], [3132, 257]], "atoms_Å": "W 0.000 0.000 0.000; C 3.681 -1.422 -1.127; C 3.028 -0.063 -0.873; C 3.733 0.644 0.284; C 3.103 0.796 -2.134; N 1.655 -0.268 -0.521; H 3.167 -1.942 -1.937; H 3.626 -2.042 -0.231; H 4.731 -1.303 -1.402; H 3.266 1.611 0.474; H 4.788 0.803 0.051; H 3.664 0.046 1.193; H 2.578 0.307 -2.956; H 4.142 0.956 -2.430; H 2.635 1.765 -1.957; C -1.937 3.575 -0.005; C -0.552 3.080 0.413; C -0.300 3.418 1.882; C 0.519 3.728 -0.461; N -0.515 1.657 0.259; H -2.708 3.111 0.611; H -2.008 4.660 0.106; H -2.131 3.319 -1.047; H -1.059 2.957 2.515; H -0.326 4.498 2.037; H 0.678 3.044 2.192; H 1.509 3.375 -0.165; H 0.495 4.816 -0.366; H 0.362 3.465 -1.508; C -2.835 -0.184 1.806; C -2.056 -1.479 1.795; N -0.868 -1.476 0.961; C -0.226 -2.781 0.997; H -3.157 0.095 0.800; H -3.723 -0.298 2.430; H -2.236 0.637 2.199; H -2.707 -2.294 1.450; H -1.764 -1.741 2.822; H -0.906 -3.553 0.620; H 0.675 -2.786 0.385; H 0.051 -3.051 2.023"}}, {"species": "NEtMe", "name": "ethylmethylaminyl radical", "formula": "C3H8N", "smiles": "CC[N]C", "spin": "doublet", "⟨S²⟩_in_ωB97M-V": 0.754}], "run_times": ["search over shapes, conformers and spins, with the learned potential OrbMol-v2, 3 runs (12 to 53 atoms): 22 to 1,075 s each on 4 vCPUs (AMD EPYC, Intel Xeon).", "PBE0-D3(BJ) relaxations and vibrations, in the DFT code (53 atoms): 1,028 s on 32 vCPUs (AMD EPYC).", "single points in four functionals, with PBE0's charges and bond orders, in the DFT code (53 atoms): 377 s on 32 vCPUs (AMD EPYC).", "PBE0-D3(BJ) relaxations and vibrations, in the DFT code (41 atoms): 3,983 s on 16 vCPUs (AMD EPYC).", "single points in four functionals, with PBE0's charges and bond orders, in the DFT code (41 atoms): 312 s on 16 vCPUs (AMD EPYC).", "PBE0-D3(BJ) relaxations and vibrations, in the DFT code (12 atoms): 32 s on 4 vCPUs (AMD EPYC).", "single points in four functionals, with PBE0's charges and bond orders, in the DFT code (12 atoms): 47 s on 4 vCPUs (AMD EPYC).", "PBE0 single points without and with spin–orbit coupling, in the DFT code, 2 runs (41 to 53 atoms): 57 to 159 s each on 16 vCPUs (AMD EPYC).", "PBE0 single points without and with spin–orbit coupling, in the DFT code (12 atoms): 33 s on 4 vCPUs (AMD EPYC).", "PBE0-D3(BJ) single points of the two unrelaxed fragments, in the DFT code (41 atoms): 26 s on 16 vCPUs (AMD EPYC)."]}